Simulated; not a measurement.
{"series": "On β-ZrF₄(100) with one added ZrF₄ unit, one Zr atom takes 2 of an anionic ligand in exchange for the surface's halide", "what_changes": "the ligand", "about": "These values are gathered from the members' own records, and the series may have further members that aren't given here. A pair of members is compared in the methods that have both. The methods disagree on it if two put it in opposite orders, each by more than any stated margin, and it's otherwise too close to tell if one is within that margin. Signs are counted likewise. A percentage is null where the mean size is within the margin. Agreement between methods doesn't show that they're right.", "quantities": [{"quantity": "the energy to take up the last ligand from its acid, in eV", "methods_and_checks": ["A model of a step in thermal atomic layer etching. Materials and reagents are varied systematically, so this pair needn't be a known or workable etch. Each value is the energy of its equation's right side less the left, so a large positive one is a very unfavourable step. What isn't in square brackets is a gas. Each gas is the one written molecule, though some would condense or form dimers, as those of Al and Ga do strongly. Plane-wave PAW DFT, with no zero-point terms. Learned potentials proposed the structures, r²SCAN+rVV10 converged them, and any other method is a single point on those. RPBE has no dispersion term, so can put a state that dispersion binds, as it does a large adsorbed molecule, far too high. This sort missed our check against the temperatures at which chlorosilanes and TiCl₄ begin to etch fluoride powders, which tests only an order. Over 17 cases, the energy of an atom's whole removal from one flat face in r²SCAN+rVV10 put 28 of 38 like pairs (74%) in the measured order, where the mark was 75% and chance gives 50%. Those cases rest on seven slabs, and no other ligand or sort of surface was tested. With two or more ligands on the atom, one search alone can miss a far lower form. "], "members": [{"member": "Br", "note": "[Zr with 1 Br] + HBr → [Zr with 2 Br] + HF. It starts from a rebuilt surface, 0.06 eV below the prepared one in r²SCAN+rVV10, in which the Zr atom has 6 F as neighbours. HSE06-D3(BJ), rev-vdW-DF2 and above all RPBE put the prepared surface below the rebuilt one, which shifts their values wherever only one side is rebuilt. With 2 Br, 1 of the surface's own F has gone to a new site, and that state's energy includes this, on which the methods can differ much.", "r²SCAN+rVV10": 0.25, "HSE06-D3(BJ)": 0.06, "ωB97M-V": 0.26}, {"member": "CF₃COO", "note": "[Zr with 1 CF₃COO] + CF₃COOH → [Zr with 2 CF₃COO] + HF. It starts from a rebuilt surface, 0.06 eV below the prepared one in r²SCAN+rVV10, in which the Zr atom has 6 F as neighbours. HSE06-D3(BJ), rev-vdW-DF2 and above all RPBE put the prepared surface below the rebuilt one, which shifts their values wherever only one side is rebuilt. With 1 CF₃COO, 1 of the surface's own F has gone to a new site, and that state's energy includes this, on which the methods can differ much.", "HSE06-D3(BJ)": -0.23, "rev-vdW-DF2": -0.23}, {"member": "CH₃", "note": "[Zr with 1 CH₃] + CH₄ → [Zr with 2 CH₃] + HF. It starts from a rebuilt surface, 0.06 eV below the prepared one in r²SCAN+rVV10, in which the Zr atom has 6 F as neighbours. HSE06-D3(BJ), rev-vdW-DF2 and above all RPBE put the prepared surface below the rebuilt one, which shifts their values wherever only one side is rebuilt. With 2 CH₃, a form with a ligand on a neighbouring atom may lie lower.", "r²SCAN+rVV10": 2.42, "HSE06-D3(BJ)": 2.45, "rev-vdW-DF2": 2.5, "ωB97M-V": 2.35}, {"member": "CH₃COO", "note": "[Zr with 1 CH₃COO] + CH₃COOH → [Zr with 2 CH₃COO] + HF. It starts from a rebuilt surface, 0.06 eV below the prepared one in r²SCAN+rVV10, in which the Zr atom has 6 F as neighbours. HSE06-D3(BJ), rev-vdW-DF2 and above all RPBE put the prepared surface below the rebuilt one, which shifts their values wherever only one side is rebuilt. With 1 CH₃COO, 1 of the surface's own F has gone to a new site, and that state's energy includes this, on which the methods can differ much.", "r²SCAN+rVV10": -0.49, "HSE06-D3(BJ)": -0.42, "rev-vdW-DF2": -0.37, "RPBE": 0.32}, {"member": "Cl", "note": "[Zr with 1 Cl] + HCl → [Zr with 2 Cl] + HF. It starts from a rebuilt surface, 0.06 eV below the prepared one in r²SCAN+rVV10, in which the Zr atom has 6 F as neighbours. HSE06-D3(BJ), rev-vdW-DF2 and above all RPBE put the prepared surface below the rebuilt one, which shifts their values wherever only one side is rebuilt.", "r²SCAN+rVV10": 0.37, "ωB97M-V": 0.38}, {"member": "C₂H₅", "note": "[Zr with 1 C₂H₅] + C₂H₆ → [Zr with 2 C₂H₅] + HF. It starts from a rebuilt surface, 0.06 eV below the prepared one in r²SCAN+rVV10, in which the Zr atom has 6 F as neighbours. HSE06-D3(BJ), rev-vdW-DF2 and above all RPBE put the prepared surface below the rebuilt one, which shifts their values wherever only one side is rebuilt. With 2 C₂H₅, a form with a ligand on a neighbouring atom may lie lower.", "r²SCAN+rVV10": 2.31, "HSE06-D3(BJ)": 2.2, "rev-vdW-DF2": 2.28, "RPBE": 2.63, "ωB97M-V": 2.27}, {"member": "H", "note": "[Zr with 1 H] + H₂ → [Zr with 2 H] + HF. It starts from a rebuilt surface, 0.06 eV below the prepared one in r²SCAN+rVV10, in which the Zr atom has 6 F as neighbours. HSE06-D3(BJ), rev-vdW-DF2 and above all RPBE put the prepared surface below the rebuilt one, which shifts their values wherever only one side is rebuilt. With 1 H, 1 H lies under the surface, and no way there was calculated. So that state's energy isn't that of binding on top. With 2 H, a form with a ligand on a neighbouring atom may lie lower. With 2 H, the Zr atom has moved 2.8 Å from its place in the rebuilt surface.", "r²SCAN+rVV10": 1.96, "HSE06-D3(BJ)": 1.64, "rev-vdW-DF2": 1.74, "ωB97M-V": 1.93}, {"member": "HCOO", "note": "[Zr with 1 HCOO] + HCOOH → [Zr with 2 HCOO] + HF. It starts from a rebuilt surface, 0.06 eV below the prepared one in r²SCAN+rVV10, in which the Zr atom has 6 F as neighbours. HSE06-D3(BJ), rev-vdW-DF2 and above all RPBE put the prepared surface below the rebuilt one, which shifts their values wherever only one side is rebuilt.", "r²SCAN+rVV10": -0.36}, {"member": "I", "note": "[Zr with 1 I] + HI → [Zr with 2 I] + HF. It starts from a rebuilt surface, 0.06 eV below the prepared one in r²SCAN+rVV10, in which the Zr atom has 6 F as neighbours. HSE06-D3(BJ), rev-vdW-DF2 and above all RPBE put the prepared surface below the rebuilt one, which shifts their values wherever only one side is rebuilt. With 1 I, 1 of the surface's own F has gone to a new site, and that state's energy includes this, on which the methods can differ much. With 2 I, a form with a ligand on a neighbouring atom may lie lower. With 2 I, 1 of the surface's own F has gone to a new site, and that state's energy includes this, on which the methods can differ much.", "r²SCAN+rVV10": 0.36, "HSE06-D3(BJ)": 0.22, "rev-vdW-DF2": 0.4, "ωB97M-V": 0.42}, {"member": "Me₂amd", "note": "[Zr with 1 Me₂amd] + H(Me₂amd) → [Zr with 2 Me₂amd] + HF. It starts from a rebuilt surface, 0.06 eV below the prepared one in r²SCAN+rVV10, in which the Zr atom has 6 F as neighbours. HSE06-D3(BJ), rev-vdW-DF2 and above all RPBE put the prepared surface below the rebuilt one, which shifts their values wherever only one side is rebuilt. With 2 Me₂amd, the Zr atom has moved 2.1 Å from its place in the rebuilt surface, and is already partly removed. Me₂amd is N,N'-dimethylacetamidinate.", "rev-vdW-DF2": -0.13, "RPBE": 0.68}, {"member": "NH₂", "note": "[Zr with 1 NH₂] + NH₃ → [Zr with 2 NH₂] + HF. It starts from a rebuilt surface, 0.06 eV below the prepared one in r²SCAN+rVV10, in which the Zr atom has 6 F as neighbours. HSE06-D3(BJ), rev-vdW-DF2 and above all RPBE put the prepared surface below the rebuilt one, which shifts their values wherever only one side is rebuilt. By a learned potential, the surface with 2 NH₂ on its Zr atom and 2 F fewer is metastable by about 1.3 eV.", "r²SCAN+rVV10": 0.85, "HSE06-D3(BJ)": 0.73, "rev-vdW-DF2": 0.8, "RPBE": 0.91, "ωB97M-V": 0.81}, {"member": "NMe₂", "note": "[Zr with 1 NMe₂] + HNMe₂ → [Zr with 2 NMe₂] + HF. It starts from a rebuilt surface, 0.06 eV below the prepared one in r²SCAN+rVV10, in which the Zr atom has 6 F as neighbours. HSE06-D3(BJ), rev-vdW-DF2 and above all RPBE put the prepared surface below the rebuilt one, which shifts their values wherever only one side is rebuilt. With 1 NMe₂, the Zr atom has moved 2.2 Å from its place in the rebuilt surface. With 2 NMe₂, the Zr atom has moved 2.1 Å from its place in the rebuilt surface. NMe₂ is dimethylamide.", "r²SCAN+rVV10": 0.69, "HSE06-D3(BJ)": 0.63, "rev-vdW-DF2": 0.66, "RPBE": 1.25, "ωB97M-V": 0.68}, {"member": "OCH₃", "note": "[Zr with 1 OCH₃] + CH₃OH → [Zr with 2 OCH₃] + HF. It starts from a rebuilt surface, 0.06 eV below the prepared one in r²SCAN+rVV10, in which the Zr atom has 6 F as neighbours. HSE06-D3(BJ), rev-vdW-DF2 and above all RPBE put the prepared surface below the rebuilt one, which shifts their values wherever only one side is rebuilt.", "HSE06-D3(BJ)": 0.07, "rev-vdW-DF2": 0.09, "ωB97M-V": 0.11}, {"member": "OH", "note": "[Zr with 1 OH] + H₂O → [Zr with 2 OH] + HF. It starts from a rebuilt surface, 0.06 eV below the prepared one in r²SCAN+rVV10, in which the Zr atom has 6 F as neighbours. HSE06-D3(BJ), rev-vdW-DF2 and above all RPBE put the prepared surface below the rebuilt one, which shifts their values wherever only one side is rebuilt. With 1 OH, 1 of the surface's own F has gone to a new site, and that state's energy includes this, on which the methods can differ much. With 2 OH, 1 of the surface's own F has gone to a new site, and that state's energy includes this, on which the methods can differ much.", "r²SCAN+rVV10": 0.21, "RPBE": 0.28}, {"member": "OiPr", "note": "[Zr with 1 OiPr] + iPrOH → [Zr with 2 OiPr] + HF. It starts from a rebuilt surface, 0.06 eV below the prepared one in r²SCAN+rVV10, in which the Zr atom has 6 F as neighbours. HSE06-D3(BJ), rev-vdW-DF2 and above all RPBE put the prepared surface below the rebuilt one, which shifts their values wherever only one side is rebuilt. With 2 OiPr, the Zr atom has moved 2.9 Å from its place in the rebuilt surface. OiPr is isopropoxide.", "r²SCAN+rVV10": 0.03, "HSE06-D3(BJ)": -0.14, "RPBE": -0.2, "ωB97M-V": 0.04}, {"member": "acac", "note": "[Zr with 1 acac] + Hacac → [Zr with 2 acac] + HF. It starts from a rebuilt surface, 0.06 eV below the prepared one in r²SCAN+rVV10, in which the Zr atom has 6 F as neighbours. HSE06-D3(BJ), rev-vdW-DF2 and above all RPBE put the prepared surface below the rebuilt one, which shifts their values wherever only one side is rebuilt. With 2 acac, 1 of the surface's own F has gone to a new site, and that state's energy includes this, on which the methods can differ much. acac is acetylacetonate.", "rev-vdW-DF2": -0.26, "RPBE": 0.65, "ωB97M-V": -0.59}, {"member": "acnac", "note": "[Zr with 1 acnac] + Hacnac → [Zr with 2 acnac] + HF. It starts from a rebuilt surface, 0.06 eV below the prepared one in r²SCAN+rVV10, in which the Zr atom has 6 F as neighbours. HSE06-D3(BJ), rev-vdW-DF2 and above all RPBE put the prepared surface below the rebuilt one, which shifts their values wherever only one side is rebuilt. With 2 acnac, 1 of the surface's own F has gone to a new site, and that state's energy includes this, on which the methods can differ much. acnac is 4-iminopent-2-en-2-olate.", "r²SCAN+rVV10": -0.41, "HSE06-D3(BJ)": -0.38, "RPBE": 0.74, "ωB97M-V": -0.49}, {"member": "dmae", "note": "[Zr with 1 dmae] + Hdmae → [Zr with 2 dmae] + HF. It starts from a rebuilt surface, 0.06 eV below the prepared one in r²SCAN+rVV10, in which the Zr atom has 6 F as neighbours. HSE06-D3(BJ), rev-vdW-DF2 and above all RPBE put the prepared surface below the rebuilt one, which shifts their values wherever only one side is rebuilt. With 2 dmae, the Zr atom has moved 2.6 Å from its place in the rebuilt surface, and is already partly removed. With 2 dmae, a ligand is mainly bonded to a neighbouring Zr atom. dmae is 2-dimethylaminoethoxide.", "r²SCAN+rVV10": -0.65, "rev-vdW-DF2": -0.38, "RPBE": 1.04, "ωB97M-V": -0.7}, {"member": "hfac", "note": "[Zr with 1 hfac] + Hhfac → [Zr with 2 hfac] + HF. It starts from a rebuilt surface, 0.06 eV below the prepared one in r²SCAN+rVV10, in which the Zr atom has 6 F as neighbours. HSE06-D3(BJ), rev-vdW-DF2 and above all RPBE put the prepared surface below the rebuilt one, which shifts their values wherever only one side is rebuilt. With 2 hfac, 1 of the surface's own F has gone to a new site, and that state's energy includes this, on which the methods can differ much. hfac is hexafluoroacetylacetonate.", "r²SCAN+rVV10": -0.55, "HSE06-D3(BJ)": -0.48, "rev-vdW-DF2": -0.38, "ωB97M-V": -0.59}, {"member": "tfac", "note": "[Zr with 1 tfac] + Htfac → [Zr with 2 tfac] + HF. It starts from a rebuilt surface, 0.06 eV below the prepared one in r²SCAN+rVV10, in which the Zr atom has 6 F as neighbours. HSE06-D3(BJ), rev-vdW-DF2 and above all RPBE put the prepared surface below the rebuilt one, which shifts their values wherever only one side is rebuilt. With 2 tfac, 1 of the surface's own F has gone to a new site, and that state's energy includes this, on which the methods can differ much. tfac is trifluoroacetylacetonate. Its own record lists a doubt.", "r²SCAN+rVV10": -0.51, "rev-vdW-DF2": -0.41, "RPBE": 0.22, "ωB97M-V": -0.59}]}, {"quantity": "the energy for the atom to leave with its ligands, in eV", "methods_and_checks": ["A model of a step in thermal atomic layer etching. Materials and reagents are varied systematically, so this pair needn't be a known or workable etch. Each value is the energy of its equation's right side less the left, so a large positive one is a very unfavourable step. What isn't in square brackets is a gas. Each gas is the one written molecule, though some would condense or form dimers, as those of Al and Ga do strongly. Plane-wave PAW DFT, with no zero-point terms. Learned potentials proposed the structures, r²SCAN+rVV10 converged them, and any other method is a single point on those. RPBE has no dispersion term, so can put a state that dispersion binds, as it does a large adsorbed molecule, far too high. This sort missed our check against the temperatures at which chlorosilanes and TiCl₄ begin to etch fluoride powders, which tests only an order. Over 17 cases, the energy of an atom's whole removal from one flat face in r²SCAN+rVV10 put 28 of 38 like pairs (74%) in the measured order, where the mark was 75% and chance gives 50%. Those cases rest on seven slabs, and no other ligand or sort of surface was tested. With two or more ligands on the atom, one search alone can miss a far lower form. "], "members": [{"member": "Br", "note": "[Zr with 2 Br] → [vacancy] + ZrF₂Br₂. It starts from a rebuilt surface, 0.06 eV below the prepared one in r²SCAN+rVV10, in which the Zr atom has 6 F as neighbours. HSE06-D3(BJ), rev-vdW-DF2 and above all RPBE put the prepared surface below the rebuilt one, which shifts their values wherever only one side is rebuilt. With 2 Br, 1 of the surface's own F has gone to a new site, and that state's energy includes this, on which the methods can differ much.", "r²SCAN+rVV10": 1.96, "HSE06-D3(BJ)": 1.56, "rev-vdW-DF2": 1.2, "RPBE": -0.91, "ωB97M-V": 2.0}, {"member": "CF₃COO", "note": "[Zr with 2 CF₃COO] → [vacancy] + ZrF₂(CF₃COO)₂. It starts from a rebuilt surface, 0.06 eV below the prepared one in r²SCAN+rVV10, in which the Zr atom has 6 F as neighbours. HSE06-D3(BJ), rev-vdW-DF2 and above all RPBE put the prepared surface below the rebuilt one, which shifts their values wherever only one side is rebuilt.", "HSE06-D3(BJ)": 2.91, "rev-vdW-DF2": 2.52, "RPBE": -0.23, "ωB97M-V": 3.55}, {"member": "CH₃", "note": "[Zr with 2 CH₃] → [vacancy] + ZrF₂(CH₃)₂. It starts from a rebuilt surface, 0.06 eV below the prepared one in r²SCAN+rVV10, in which the Zr atom has 6 F as neighbours. HSE06-D3(BJ), rev-vdW-DF2 and above all RPBE put the prepared surface below the rebuilt one, which shifts their values wherever only one side is rebuilt. With 2 CH₃, a form with a ligand on a neighbouring atom may lie lower.", "r²SCAN+rVV10": 2.08, "HSE06-D3(BJ)": 1.57, "RPBE": -0.85, "ωB97M-V": 2.08}, {"member": "CH₃COO", "note": "[Zr with 2 CH₃COO] → [vacancy] + ZrF₂(CH₃COO)₂. It starts from a rebuilt surface, 0.06 eV below the prepared one in r²SCAN+rVV10, in which the Zr atom has 6 F as neighbours. HSE06-D3(BJ), rev-vdW-DF2 and above all RPBE put the prepared surface below the rebuilt one, which shifts their values wherever only one side is rebuilt.", "r²SCAN+rVV10": 3.51, "HSE06-D3(BJ)": 3.05, "rev-vdW-DF2": 2.63, "RPBE": 0.0, "ωB97M-V": 3.6}, {"member": "Cl", "note": "[Zr with 2 Cl] → [vacancy] + ZrF₂Cl₂. It starts from a rebuilt surface, 0.06 eV below the prepared one in r²SCAN+rVV10, in which the Zr atom has 6 F as neighbours. HSE06-D3(BJ), rev-vdW-DF2 and above all RPBE put the prepared surface below the rebuilt one, which shifts their values wherever only one side is rebuilt.", "r²SCAN+rVV10": 1.87, "HSE06-D3(BJ)": 1.53, "rev-vdW-DF2": 1.2, "RPBE": -0.48, "ωB97M-V": 1.89}, {"member": "C₂H₅", "note": "[Zr with 2 C₂H₅] → [vacancy] + ZrF₂(C₂H₅)₂. It starts from a rebuilt surface, 0.06 eV below the prepared one in r²SCAN+rVV10, in which the Zr atom has 6 F as neighbours. HSE06-D3(BJ), rev-vdW-DF2 and above all RPBE put the prepared surface below the rebuilt one, which shifts their values wherever only one side is rebuilt. With 2 C₂H₅, a form with a ligand on a neighbouring atom may lie lower.", "r²SCAN+rVV10": 2.62, "HSE06-D3(BJ)": 2.27, "rev-vdW-DF2": 1.89, "RPBE": -0.06, "ωB97M-V": 2.62}, {"member": "H", "note": "[Zr with 2 H] → [vacancy] + ZrH₂F₂. It starts from a rebuilt surface, 0.06 eV below the prepared one in r²SCAN+rVV10, in which the Zr atom has 6 F as neighbours. HSE06-D3(BJ), rev-vdW-DF2 and above all RPBE put the prepared surface below the rebuilt one, which shifts their values wherever only one side is rebuilt. With 2 H, a form with a ligand on a neighbouring atom may lie lower. With 2 H, the Zr atom has moved 2.8 Å from its place in the rebuilt surface.", "r²SCAN+rVV10": 2.66, "HSE06-D3(BJ)": 2.37, "rev-vdW-DF2": 2.07, "RPBE": 0.55, "ωB97M-V": 2.48}, {"member": "HCOO", "note": "[Zr with 2 HCOO] → [vacancy] + ZrF₂(HCOO)₂. It starts from a rebuilt surface, 0.06 eV below the prepared one in r²SCAN+rVV10, in which the Zr atom has 6 F as neighbours. HSE06-D3(BJ), rev-vdW-DF2 and above all RPBE put the prepared surface below the rebuilt one, which shifts their values wherever only one side is rebuilt.", "r²SCAN+rVV10": 3.36, "HSE06-D3(BJ)": 2.87, "rev-vdW-DF2": 2.49, "RPBE": 0.05, "ωB97M-V": 3.44}, {"member": "I", "note": "[Zr with 2 I] → [vacancy] + ZrF₂I₂. It starts from a rebuilt surface, 0.06 eV below the prepared one in r²SCAN+rVV10, in which the Zr atom has 6 F as neighbours. HSE06-D3(BJ), rev-vdW-DF2 and above all RPBE put the prepared surface below the rebuilt one, which shifts their values wherever only one side is rebuilt. With 2 I, a form with a ligand on a neighbouring atom may lie lower. With 2 I, 1 of the surface's own F has gone to a new site, and that state's energy includes this, on which the methods can differ much.", "r²SCAN+rVV10": 2.05, "HSE06-D3(BJ)": 1.74, "rev-vdW-DF2": 1.3, "ωB97M-V": 2.1}, {"member": "Me₂amd", "note": "[Zr with 2 Me₂amd] → [vacancy] + ZrF₂(Me₂amd)₂. It starts from a rebuilt surface, 0.06 eV below the prepared one in r²SCAN+rVV10, in which the Zr atom has 6 F as neighbours. HSE06-D3(BJ), rev-vdW-DF2 and above all RPBE put the prepared surface below the rebuilt one, which shifts their values wherever only one side is rebuilt. With 2 Me₂amd, the Zr atom has moved 2.1 Å from its place in the rebuilt surface, and is already partly removed.", "r²SCAN+rVV10": 3.46, "HSE06-D3(BJ)": 3.18, "rev-vdW-DF2": 2.73}, {"member": "NH₂", "note": "[Zr with 2 NH₂] → [vacancy] + ZrF₂(NH₂)₂. It starts from a rebuilt surface, 0.06 eV below the prepared one in r²SCAN+rVV10, in which the Zr atom has 6 F as neighbours. HSE06-D3(BJ), rev-vdW-DF2 and above all RPBE put the prepared surface below the rebuilt one, which shifts their values wherever only one side is rebuilt. By a learned potential, the surface with 2 NH₂ on its Zr atom and 2 F fewer is metastable by about 1.3 eV.", "r²SCAN+rVV10": 3.13, "HSE06-D3(BJ)": 2.83, "rev-vdW-DF2": 2.45, "RPBE": 0.72, "ωB97M-V": 3.14}, {"member": "NMe₂", "note": "[Zr with 2 NMe₂] → [vacancy] + ZrF₂(NMe₂)₂. It starts from a rebuilt surface, 0.06 eV below the prepared one in r²SCAN+rVV10, in which the Zr atom has 6 F as neighbours. HSE06-D3(BJ), rev-vdW-DF2 and above all RPBE put the prepared surface below the rebuilt one, which shifts their values wherever only one side is rebuilt. With 2 NMe₂, the Zr atom has moved 2.1 Å from its place in the rebuilt surface.", "r²SCAN+rVV10": 3.18, "HSE06-D3(BJ)": 2.82, "rev-vdW-DF2": 2.44, "ωB97M-V": 3.14}, {"member": "OCH₃", "note": "[Zr with 2 OCH₃] → [vacancy] + ZrF₂(OCH₃)₂. It starts from a rebuilt surface, 0.06 eV below the prepared one in r²SCAN+rVV10, in which the Zr atom has 6 F as neighbours. HSE06-D3(BJ), rev-vdW-DF2 and above all RPBE put the prepared surface below the rebuilt one, which shifts their values wherever only one side is rebuilt.", "r²SCAN+rVV10": 2.71, "HSE06-D3(BJ)": 2.27, "rev-vdW-DF2": 1.98, "RPBE": -0.03, "ωB97M-V": 2.69}, {"member": "OH", "note": "[Zr with 2 OH] → [vacancy] + ZrF₂(OH)₂. It starts from a rebuilt surface, 0.06 eV below the prepared one in r²SCAN+rVV10, in which the Zr atom has 6 F as neighbours. HSE06-D3(BJ), rev-vdW-DF2 and above all RPBE put the prepared surface below the rebuilt one, which shifts their values wherever only one side is rebuilt. With 2 OH, 1 of the surface's own F has gone to a new site, and that state's energy includes this, on which the methods can differ much.", "r²SCAN+rVV10": 2.83, "HSE06-D3(BJ)": 2.24, "rev-vdW-DF2": 1.93, "ωB97M-V": 2.82}, {"member": "OiPr", "note": "[Zr with 2 OiPr] → [vacancy] + ZrF₂(OiPr)₂. It starts from a rebuilt surface, 0.06 eV below the prepared one in r²SCAN+rVV10, in which the Zr atom has 6 F as neighbours. HSE06-D3(BJ), rev-vdW-DF2 and above all RPBE put the prepared surface below the rebuilt one, which shifts their values wherever only one side is rebuilt. With 2 OiPr, the Zr atom has moved 2.9 Å from its place in the rebuilt surface.", "r²SCAN+rVV10": 2.96, "HSE06-D3(BJ)": 2.46, "rev-vdW-DF2": 2.17, "RPBE": -0.41, "ωB97M-V": 2.94}, {"member": "acac", "note": "[Zr with 2 acac] → [vacancy] + ZrF₂(acac)₂. It starts from a rebuilt surface, 0.06 eV below the prepared one in r²SCAN+rVV10, in which the Zr atom has 6 F as neighbours. HSE06-D3(BJ), rev-vdW-DF2 and above all RPBE put the prepared surface below the rebuilt one, which shifts their values wherever only one side is rebuilt. With 2 acac, 1 of the surface's own F has gone to a new site, and that state's energy includes this, on which the methods can differ much.", "r²SCAN+rVV10": 2.97, "HSE06-D3(BJ)": 2.72, "rev-vdW-DF2": 2.27, "RPBE": 0.11, "ωB97M-V": 3.0}, {"member": "acnac", "note": "[Zr with 2 acnac] → [vacancy] + ZrF₂(acnac)₂. It starts from a rebuilt surface, 0.06 eV below the prepared one in r²SCAN+rVV10, in which the Zr atom has 6 F as neighbours. HSE06-D3(BJ), rev-vdW-DF2 and above all RPBE put the prepared surface below the rebuilt one, which shifts their values wherever only one side is rebuilt. With 2 acnac, 1 of the surface's own F has gone to a new site, and that state's energy includes this, on which the methods can differ much.", "r²SCAN+rVV10": 3.27, "HSE06-D3(BJ)": 3.04, "rev-vdW-DF2": 2.59, "ωB97M-V": 3.32}, {"member": "dmae", "note": "[Zr with 2 dmae] → [vacancy] + ZrF₂(dmae)₂. It starts from a rebuilt surface, 0.06 eV below the prepared one in r²SCAN+rVV10, in which the Zr atom has 6 F as neighbours. HSE06-D3(BJ), rev-vdW-DF2 and above all RPBE put the prepared surface below the rebuilt one, which shifts their values wherever only one side is rebuilt. With 2 dmae, the Zr atom has moved 2.6 Å from its place in the rebuilt surface, and is already partly removed. With 2 dmae, a ligand is mainly bonded to a neighbouring Zr atom.", "r²SCAN+rVV10": 3.51, "HSE06-D3(BJ)": 3.1, "rev-vdW-DF2": 2.69, "RPBE": -0.11, "ωB97M-V": 3.55}, {"member": "hfac", "note": "[Zr with 2 hfac] → [vacancy] + ZrF₂(hfac)₂. It starts from a rebuilt surface, 0.06 eV below the prepared one in r²SCAN+rVV10, in which the Zr atom has 6 F as neighbours. HSE06-D3(BJ), rev-vdW-DF2 and above all RPBE put the prepared surface below the rebuilt one, which shifts their values wherever only one side is rebuilt. With 2 hfac, 1 of the surface's own F has gone to a new site, and that state's energy includes this, on which the methods can differ much.", "r²SCAN+rVV10": 2.73, "HSE06-D3(BJ)": 2.28, "rev-vdW-DF2": 1.88, "ωB97M-V": 2.72}, {"member": "tfac", "note": "[Zr with 2 tfac] → [vacancy] + ZrF₂(tfac)₂. It starts from a rebuilt surface, 0.06 eV below the prepared one in r²SCAN+rVV10, in which the Zr atom has 6 F as neighbours. HSE06-D3(BJ), rev-vdW-DF2 and above all RPBE put the prepared surface below the rebuilt one, which shifts their values wherever only one side is rebuilt. With 2 tfac, 1 of the surface's own F has gone to a new site, and that state's energy includes this, on which the methods can differ much. Its own record lists a doubt.", "r²SCAN+rVV10": 2.85, "HSE06-D3(BJ)": 2.53, "rev-vdW-DF2": 2.09, "RPBE": -0.13, "ωB97M-V": 2.87}]}, {"quantity": "the energy of the whole removal from this site, in eV", "methods_and_checks": ["A model of a step in thermal atomic layer etching. Materials and reagents are varied systematically, so this pair needn't be a known or workable etch. Each value is the energy of its equation's right side less the left, so a large positive one is a very unfavourable step. What isn't in square brackets is a gas. Each gas is the one written molecule, though some would condense or form dimers, as those of Al and Ga do strongly. Plane-wave PAW DFT, with no zero-point terms. Learned potentials proposed the structures, r²SCAN+rVV10 converged them, and any other method is a single point on those. RPBE has no dispersion term, so can put a state that dispersion binds, as it does a large adsorbed molecule, far too high. This sort missed our check against the temperatures at which chlorosilanes and TiCl₄ begin to etch fluoride powders, which tests only an order. Over 17 cases, the energy of an atom's whole removal from one flat face in r²SCAN+rVV10 put 28 of 38 like pairs (74%) in the measured order, where the mark was 75% and chance gives 50%. Those cases rest on seven slabs, and no other ligand or sort of surface was tested. With two or more ligands on the atom, one search alone can miss a far lower form. "], "members": [{"member": "Br", "note": "[surface] + 2 HBr → [vacancy] + ZrF₂Br₂ + 2 HF. It starts from a rebuilt surface, 0.06 eV below the prepared one in r²SCAN+rVV10, in which the Zr atom has 6 F as neighbours. HSE06-D3(BJ), rev-vdW-DF2 and above all RPBE put the prepared surface below the rebuilt one, which shifts their values wherever only one side is rebuilt.", "r²SCAN+rVV10": 2.46, "HSE06-D3(BJ)": 1.78, "rev-vdW-DF2": 1.66, "RPBE": -0.4, "ωB97M-V": 2.55}, {"member": "CF₃COO", "note": "[surface] + 2 CF₃COOH → [vacancy] + ZrF₂(CF₃COO)₂ + 2 HF. It starts from a rebuilt surface, 0.06 eV below the prepared one in r²SCAN+rVV10, in which the Zr atom has 6 F as neighbours. HSE06-D3(BJ), rev-vdW-DF2 and above all RPBE put the prepared surface below the rebuilt one, which shifts their values wherever only one side is rebuilt.", "r²SCAN+rVV10": 2.53, "HSE06-D3(BJ)": 2.02, "rev-vdW-DF2": 1.78, "RPBE": 0.04, "ωB97M-V": 2.52}, {"member": "CH₃", "note": "[surface] + 2 CH₄ → [vacancy] + ZrF₂(CH₃)₂ + 2 HF. It starts from a rebuilt surface, 0.06 eV below the prepared one in r²SCAN+rVV10, in which the Zr atom has 6 F as neighbours. HSE06-D3(BJ), rev-vdW-DF2 and above all RPBE put the prepared surface below the rebuilt one, which shifts their values wherever only one side is rebuilt.", "r²SCAN+rVV10": 6.97, "HSE06-D3(BJ)": 6.16, "rev-vdW-DF2": 5.98, "ωB97M-V": 6.88}, {"member": "CH₃COO", "note": "[surface] + 2 CH₃COOH → [vacancy] + ZrF₂(CH₃COO)₂ + 2 HF. It starts from a rebuilt surface, 0.06 eV below the prepared one in r²SCAN+rVV10, in which the Zr atom has 6 F as neighbours. HSE06-D3(BJ), rev-vdW-DF2 and above all RPBE put the prepared surface below the rebuilt one, which shifts their values wherever only one side is rebuilt.", "r²SCAN+rVV10": 2.27, "HSE06-D3(BJ)": 1.75, "rev-vdW-DF2": 1.52, "ωB97M-V": 2.25}, {"member": "Cl", "note": "[surface] + 2 HCl → [vacancy] + ZrF₂Cl₂ + 2 HF. It starts from a rebuilt surface, 0.06 eV below the prepared one in r²SCAN+rVV10, in which the Zr atom has 6 F as neighbours. HSE06-D3(BJ), rev-vdW-DF2 and above all RPBE put the prepared surface below the rebuilt one, which shifts their values wherever only one side is rebuilt.", "r²SCAN+rVV10": 2.49, "HSE06-D3(BJ)": 1.83, "ωB97M-V": 2.55}, {"member": "C₂H₅", "note": "[surface] + 2 C₂H₆ → [vacancy] + ZrF₂(C₂H₅)₂ + 2 HF. It starts from a rebuilt surface, 0.06 eV below the prepared one in r²SCAN+rVV10, in which the Zr atom has 6 F as neighbours. HSE06-D3(BJ), rev-vdW-DF2 and above all RPBE put the prepared surface below the rebuilt one, which shifts their values wherever only one side is rebuilt.", "r²SCAN+rVV10": 7.07, "HSE06-D3(BJ)": 6.33, "rev-vdW-DF2": 6.11, "ωB97M-V": 7.04}, {"member": "H", "note": "[surface] + 2 H₂ → [vacancy] + ZrH₂F₂ + 2 HF. It starts from a rebuilt surface, 0.06 eV below the prepared one in r²SCAN+rVV10, in which the Zr atom has 6 F as neighbours. HSE06-D3(BJ), rev-vdW-DF2 and above all RPBE put the prepared surface below the rebuilt one, which shifts their values wherever only one side is rebuilt.", "r²SCAN+rVV10": 6.73, "HSE06-D3(BJ)": 5.79, "rev-vdW-DF2": 5.76, "ωB97M-V": 6.48}, {"member": "HCOO", "note": "[surface] + 2 HCOOH → [vacancy] + ZrF₂(HCOO)₂ + 2 HF. It starts from a rebuilt surface, 0.06 eV below the prepared one in r²SCAN+rVV10, in which the Zr atom has 6 F as neighbours. HSE06-D3(BJ), rev-vdW-DF2 and above all RPBE put the prepared surface below the rebuilt one, which shifts their values wherever only one side is rebuilt.", "r²SCAN+rVV10": 2.48, "HSE06-D3(BJ)": 1.97, "rev-vdW-DF2": 1.74, "RPBE": 0.01, "ωB97M-V": 2.46}, {"member": "I", "note": "[surface] + 2 HI → [vacancy] + ZrF₂I₂ + 2 HF. It starts from a rebuilt surface, 0.06 eV below the prepared one in r²SCAN+rVV10, in which the Zr atom has 6 F as neighbours. HSE06-D3(BJ), rev-vdW-DF2 and above all RPBE put the prepared surface below the rebuilt one, which shifts their values wherever only one side is rebuilt.", "r²SCAN+rVV10": 2.7, "HSE06-D3(BJ)": 1.98, "rev-vdW-DF2": 1.93, "ωB97M-V": 2.83}, {"member": "Me₂amd", "note": "[surface] + 2 H(Me₂amd) → [vacancy] + ZrF₂(Me₂amd)₂ + 2 HF. It starts from a rebuilt surface, 0.06 eV below the prepared one in r²SCAN+rVV10, in which the Zr atom has 6 F as neighbours. HSE06-D3(BJ), rev-vdW-DF2 and above all RPBE put the prepared surface below the rebuilt one, which shifts their values wherever only one side is rebuilt.", "r²SCAN+rVV10": 2.93, "HSE06-D3(BJ)": 2.24, "rev-vdW-DF2": 2.09, "ωB97M-V": 2.85}, {"member": "NH₂", "note": "[surface] + 2 NH₃ → [vacancy] + ZrF₂(NH₂)₂ + 2 HF. It starts from a rebuilt surface, 0.06 eV below the prepared one in r²SCAN+rVV10, in which the Zr atom has 6 F as neighbours. HSE06-D3(BJ), rev-vdW-DF2 and above all RPBE put the prepared surface below the rebuilt one, which shifts their values wherever only one side is rebuilt.", "r²SCAN+rVV10": 4.65, "HSE06-D3(BJ)": 3.93, "rev-vdW-DF2": 3.68, "ωB97M-V": 4.59}, {"member": "NMe₂", "note": "[surface] + 2 HNMe₂ → [vacancy] + ZrF₂(NMe₂)₂ + 2 HF. It starts from a rebuilt surface, 0.06 eV below the prepared one in r²SCAN+rVV10, in which the Zr atom has 6 F as neighbours. HSE06-D3(BJ), rev-vdW-DF2 and above all RPBE put the prepared surface below the rebuilt one, which shifts their values wherever only one side is rebuilt.", "r²SCAN+rVV10": 4.42, "HSE06-D3(BJ)": 3.72, "rev-vdW-DF2": 3.43, "ωB97M-V": 4.46}, {"member": "OCH₃", "note": "[surface] + 2 CH₃OH → [vacancy] + ZrF₂(OCH₃)₂ + 2 HF. It starts from a rebuilt surface, 0.06 eV below the prepared one in r²SCAN+rVV10, in which the Zr atom has 6 F as neighbours. HSE06-D3(BJ), rev-vdW-DF2 and above all RPBE put the prepared surface below the rebuilt one, which shifts their values wherever only one side is rebuilt.", "r²SCAN+rVV10": 2.93, "HSE06-D3(BJ)": 2.27, "rev-vdW-DF2": 1.98, "RPBE": 0.05, "ωB97M-V": 2.9}, {"member": "OH", "note": "[surface] + 2 H₂O → [vacancy] + ZrF₂(OH)₂ + 2 HF. It starts from a rebuilt surface, 0.06 eV below the prepared one in r²SCAN+rVV10, in which the Zr atom has 6 F as neighbours. HSE06-D3(BJ), rev-vdW-DF2 and above all RPBE put the prepared surface below the rebuilt one, which shifts their values wherever only one side is rebuilt.", "r²SCAN+rVV10": 3.19, "HSE06-D3(BJ)": 2.55, "rev-vdW-DF2": 2.26, "ωB97M-V": 3.12}, {"member": "OiPr", "note": "[surface] + 2 iPrOH → [vacancy] + ZrF₂(OiPr)₂ + 2 HF. It starts from a rebuilt surface, 0.06 eV below the prepared one in r²SCAN+rVV10, in which the Zr atom has 6 F as neighbours. HSE06-D3(BJ), rev-vdW-DF2 and above all RPBE put the prepared surface below the rebuilt one, which shifts their values wherever only one side is rebuilt.", "r²SCAN+rVV10": 2.88, "HSE06-D3(BJ)": 2.18, "rev-vdW-DF2": 1.93, "RPBE": 0.07, "ωB97M-V": 2.84}, {"member": "acac", "note": "[surface] + 2 Hacac → [vacancy] + ZrF₂(acac)₂ + 2 HF. It starts from a rebuilt surface, 0.06 eV below the prepared one in r²SCAN+rVV10, in which the Zr atom has 6 F as neighbours. HSE06-D3(BJ), rev-vdW-DF2 and above all RPBE put the prepared surface below the rebuilt one, which shifts their values wherever only one side is rebuilt.", "HSE06-D3(BJ)": 1.11, "ωB97M-V": 1.52}, {"member": "acnac", "note": "[surface] + 2 Hacnac → [vacancy] + ZrF₂(acnac)₂ + 2 HF. It starts from a rebuilt surface, 0.06 eV below the prepared one in r²SCAN+rVV10, in which the Zr atom has 6 F as neighbours. HSE06-D3(BJ), rev-vdW-DF2 and above all RPBE put the prepared surface below the rebuilt one, which shifts their values wherever only one side is rebuilt.", "r²SCAN+rVV10": 2.02, "HSE06-D3(BJ)": 1.44, "rev-vdW-DF2": 1.31, "ωB97M-V": 1.92}, {"member": "dmae", "note": "[surface] + 2 Hdmae → [vacancy] + ZrF₂(dmae)₂ + 2 HF. It starts from a rebuilt surface, 0.06 eV below the prepared one in r²SCAN+rVV10, in which the Zr atom has 6 F as neighbours. HSE06-D3(BJ), rev-vdW-DF2 and above all RPBE put the prepared surface below the rebuilt one, which shifts their values wherever only one side is rebuilt.", "r²SCAN+rVV10": 1.8, "HSE06-D3(BJ)": 1.33, "ωB97M-V": 1.76}, {"member": "hfac", "note": "[surface] + 2 Hhfac → [vacancy] + ZrF₂(hfac)₂ + 2 HF. It starts from a rebuilt surface, 0.06 eV below the prepared one in r²SCAN+rVV10, in which the Zr atom has 6 F as neighbours. HSE06-D3(BJ), rev-vdW-DF2 and above all RPBE put the prepared surface below the rebuilt one, which shifts their values wherever only one side is rebuilt.", "r²SCAN+rVV10": 1.68, "HSE06-D3(BJ)": 1.19, "rev-vdW-DF2": 1.0, "ωB97M-V": 1.6}, {"member": "tfac", "note": "[surface] + 2 Htfac → [vacancy] + ZrF₂(tfac)₂ + 2 HF. It starts from a rebuilt surface, 0.06 eV below the prepared one in r²SCAN+rVV10, in which the Zr atom has 6 F as neighbours. HSE06-D3(BJ), rev-vdW-DF2 and above all RPBE put the prepared surface below the rebuilt one, which shifts their values wherever only one side is rebuilt. Its own record lists a doubt.", "r²SCAN+rVV10": 1.68, "HSE06-D3(BJ)": 1.17, "ωB97M-V": 1.54}]}, {"quantity": "the energy of the whole removal from the bulk crystal, in eV", "methods_and_checks": ["A model of a step in thermal atomic layer etching. Materials and reagents are varied systematically, so this pair needn't be a known or workable etch. Each value is the energy of its equation's right side less the left, so a large positive one is a very unfavourable step. What isn't in square brackets is a gas. Each gas is the one written molecule, though some would condense or form dimers, as those of Al and Ga do strongly. Plane-wave PAW DFT, with no zero-point terms. Learned potentials proposed the structures, r²SCAN+rVV10 converged them, and any other method is a single point on those. RPBE has no dispersion term, so can put a state that dispersion binds, as it does a large adsorbed molecule, far too high. This sort missed our check against the temperatures at which chlorosilanes and TiCl₄ begin to etch fluoride powders, which tests only an order. Over 17 cases, the energy of an atom's whole removal from one flat face in r²SCAN+rVV10 put 28 of 38 like pairs (74%) in the measured order, where the mark was 75% and chance gives 50%. Those cases rest on seven slabs, and no other ligand or sort of surface was tested. With two or more ligands on the atom, one search alone can miss a far lower form. "], "members": [{"member": "Br", "note": "[Zr's share of the crystal] + 2 HBr → ZrF₂Br₂ + 2 HF.", "r²SCAN+rVV10": 2.95, "HSE06-D3(BJ)": 2.52, "rev-vdW-DF2": 2.34, "RPBE": 0.84, "ωB97M-V": 3.05}, {"member": "CF₃COO", "note": "[Zr's share of the crystal] + 2 CF₃COOH → ZrF₂(CF₃COO)₂ + 2 HF.", "r²SCAN+rVV10": 3.03, "HSE06-D3(BJ)": 2.77, "rev-vdW-DF2": 2.45, "RPBE": 1.29, "ωB97M-V": 3.03}, {"member": "CH₃", "note": "[Zr's share of the crystal] + 2 CH₄ → ZrF₂(CH₃)₂ + 2 HF.", "r²SCAN+rVV10": 7.46, "HSE06-D3(BJ)": 6.91, "rev-vdW-DF2": 6.66, "RPBE": 5.12, "ωB97M-V": 7.38}, {"member": "CH₃COO", "note": "[Zr's share of the crystal] + 2 CH₃COOH → ZrF₂(CH₃COO)₂ + 2 HF.", "r²SCAN+rVV10": 2.76, "HSE06-D3(BJ)": 2.5, "rev-vdW-DF2": 2.2, "RPBE": 1.07, "ωB97M-V": 2.75}, {"member": "Cl", "note": "[Zr's share of the crystal] + 2 HCl → ZrF₂Cl₂ + 2 HF.", "r²SCAN+rVV10": 2.98, "HSE06-D3(BJ)": 2.58, "rev-vdW-DF2": 2.35, "RPBE": 0.85, "ωB97M-V": 3.06}, {"member": "C₂H₅", "note": "[Zr's share of the crystal] + 2 C₂H₆ → ZrF₂(C₂H₅)₂ + 2 HF.", "r²SCAN+rVV10": 7.56, "HSE06-D3(BJ)": 7.08, "rev-vdW-DF2": 6.79, "RPBE": 5.47, "ωB97M-V": 7.55}, {"member": "H", "note": "[Zr's share of the crystal] + 2 H₂ → ZrH₂F₂ + 2 HF.", "r²SCAN+rVV10": 7.22, "HSE06-D3(BJ)": 6.54, "rev-vdW-DF2": 6.44, "RPBE": 4.72, "ωB97M-V": 6.98}, {"member": "HCOO", "note": "[Zr's share of the crystal] + 2 HCOOH → ZrF₂(HCOO)₂ + 2 HF.", "r²SCAN+rVV10": 2.97, "HSE06-D3(BJ)": 2.72, "rev-vdW-DF2": 2.42, "RPBE": 1.25, "ωB97M-V": 2.96}, {"member": "I", "note": "[Zr's share of the crystal] + 2 HI → ZrF₂I₂ + 2 HF.", "r²SCAN+rVV10": 3.19, "HSE06-D3(BJ)": 2.73, "rev-vdW-DF2": 2.61, "RPBE": 1.09, "ωB97M-V": 3.33}, {"member": "Me₂amd", "note": "[Zr's share of the crystal] + 2 H(Me₂amd) → ZrF₂(Me₂amd)₂ + 2 HF.", "r²SCAN+rVV10": 3.42, "rev-vdW-DF2": 2.77, "RPBE": 1.79, "ωB97M-V": 3.36}, {"member": "NH₂", "note": "[Zr's share of the crystal] + 2 NH₃ → ZrF₂(NH₂)₂ + 2 HF.", "r²SCAN+rVV10": 5.15, "HSE06-D3(BJ)": 4.68, "rev-vdW-DF2": 4.36, "RPBE": 2.92, "ωB97M-V": 5.09}, {"member": "NMe₂", "note": "[Zr's share of the crystal] + 2 HNMe₂ → ZrF₂(NMe₂)₂ + 2 HF.", "r²SCAN+rVV10": 4.91, "HSE06-D3(BJ)": 4.47, "rev-vdW-DF2": 4.11, "RPBE": 2.86, "ωB97M-V": 4.97}, {"member": "OCH₃", "note": "[Zr's share of the crystal] + 2 CH₃OH → ZrF₂(OCH₃)₂ + 2 HF.", "r²SCAN+rVV10": 3.43, "HSE06-D3(BJ)": 3.02, "rev-vdW-DF2": 2.66, "RPBE": 1.3, "ωB97M-V": 3.41}, {"member": "OH", "note": "[Zr's share of the crystal] + 2 H₂O → ZrF₂(OH)₂ + 2 HF.", "r²SCAN+rVV10": 3.69, "HSE06-D3(BJ)": 3.3, "rev-vdW-DF2": 2.94, "RPBE": 1.54, "ωB97M-V": 3.62}, {"member": "OiPr", "note": "[Zr's share of the crystal] + 2 iPrOH → ZrF₂(OiPr)₂ + 2 HF.", "r²SCAN+rVV10": 3.37, "HSE06-D3(BJ)": 2.93, "rev-vdW-DF2": 2.61, "RPBE": 1.32, "ωB97M-V": 3.34}, {"member": "acac", "note": "[Zr's share of the crystal] + 2 Hacac → ZrF₂(acac)₂ + 2 HF.", "r²SCAN+rVV10": 2.16, "HSE06-D3(BJ)": 1.86, "rev-vdW-DF2": 1.65, "RPBE": 0.68, "ωB97M-V": 2.02}, {"member": "acnac", "note": "[Zr's share of the crystal] + 2 Hacnac → ZrF₂(acnac)₂ + 2 HF.", "r²SCAN+rVV10": 2.51, "HSE06-D3(BJ)": 2.19, "rev-vdW-DF2": 1.99, "ωB97M-V": 2.43}, {"member": "dmae", "note": "[Zr's share of the crystal] + 2 Hdmae → ZrF₂(dmae)₂ + 2 HF.", "r²SCAN+rVV10": 2.3, "HSE06-D3(BJ)": 2.08, "rev-vdW-DF2": 1.75, "RPBE": 1.13, "ωB97M-V": 2.27}, {"member": "hfac", "note": "[Zr's share of the crystal] + 2 Hhfac → ZrF₂(hfac)₂ + 2 HF.", "r²SCAN+rVV10": 2.17, "HSE06-D3(BJ)": 1.94, "rev-vdW-DF2": 1.68, "RPBE": 0.8, "ωB97M-V": 2.11}, {"member": "tfac", "note": "[Zr's share of the crystal] + 2 Htfac → ZrF₂(tfac)₂ + 2 HF. Its own record lists a doubt.", "r²SCAN+rVV10": 2.18, "HSE06-D3(BJ)": 1.92, "rev-vdW-DF2": 1.68, "RPBE": 0.81, "ωB97M-V": 2.04}]}]}